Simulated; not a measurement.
{"formula": "Ag2CdGeTe3Se", "space_group": "Cm", "property": "lattice thermal conductivity", "of": {"temperature_K": 600}, "method": {"name": "the phonons' Boltzmann equation with three-phonon, four-phonon and isotope scattering, and wave-like tunnelling between branches, on forces from r²SCAN+rVV10", "program": "The DFT code, phono3py 4.13 and FourPhonon 1.3, with our own scripts for the force constants", "known_error": "In our tests near 300 K, some in PBEsol, crystals that were too anharmonic for this method or had imaginary modes came out at 0.3 to 4 times the measured value."}, "notes": ["Te and Se are ordered here on sites with like surroundings, over which a real sample may mix them at random. The conductivity is the ordered model's. Scattering by disorder is left out, so the disordered alloy's may be several times lower, above all where it mixes unlike masses.", "An element's sites are numbered in the order in which the structure lists them.", "Wavevectors q are in the reciprocal axes of the conventional cell.", "The values leave out spin–orbit coupling.", "The remaining notes are on the crystal's structure and ground state.", "The ground state's two gaps alone don't show whether spin–orbit coupling has inverted the bands.", "r²SCAN+rVV10 puts Cu's and Ag's filled d levels too high, so such a compound's gap is typically 0.6 to 1.1 eV too narrow, and can close.", "With spin–orbit coupling a gap in r²SCAN+rVV10 is usually too narrow, unless the bands are inverted, so it needn't be nearer the real one than the gap without."], "caution": "Some of these results are doubtful; see the notes after them.", "values": {"conductivity_W_per_m_K": null}, "structure": {"cell": {"a": 8.714, "b": 8.848, "c": 7.561, "beta": 124.39}, "sites": [["Ag", "4b", 0, 0.2339, 0], ["Cd", "2a", 0.5094, 0, 0.4776], ["Ge", "2a", 0.0196, 0, 0.4802], ["Te", "2a", 0.6554, 0, 0.2217], ["Te", "4b", 0.1229, 0.234, 0.7317], ["Se", "2a", 0.1312, 0, 0.2537]], "relaxed_in": "r²SCAN+rVV10", "starting_structure": "a calculated one from the Open Quantum Materials Database"}, "ground_state": {"method": "r²SCAN+rVV10", "program": "dft", "energy_above_hull_meV_per_atom": 27, "magnetic_order": "none"}, "notes_on_the_results": {"notes": ["The conductivity isn't settled, since in displacements as large as thermal motion's at 600 K the cubic forces are 34.1% of the harmonic ones, and we trust force constants of the lattice at rest only up to 30%. The fitted force constants give no imaginary phonon.", "Its phonons' widths are on average 17.9% of their frequencies, counting none as over 100%, where we trust this perturbation theory only up to 8%. Without four-phonon scattering, whose calculated rates are unsure once they are so high, the mean width would be 10.0%. The solution itself came to 0.34 W/(m K), as a mean over directions. That and the figures below may be far off, and count as no values. In our tests, crystals that were too anharmonic mostly came out at 0.4 to 0.9 times their measured conductivities, but CuI at 4 times. The force constants were fitted to the forces in 178 randomly displaced supercells, without the long-range forces of Born charges, for which the crystal's gap in r²SCAN+rVV10 is too narrow.", "By direction, the solution came to 0.36 W/(m K) along a, 0.36 along b and 0.31 along c, and its principal values are 0.29, 0.36 and 0.36. The lowest lies 1° from the normal to a and b.", "The heat capacity is 1.37 MJ/(m³ K). In displacements as large as classical thermal motion's, the cubic forces are 34% of the harmonic ones. The strongest bonds set that figure, which says little of a loosely held atom. Over all the modes, most of which carry little heat, the phonons' widths are on average 17.9% of their frequencies, and would be 10.0% without four-phonon scattering. Four-phonon collisions make 40% of the scattering of those that carry the heat.", "Half of the heat is carried by phonons below 26 cm⁻¹, and nine tenths below 82, in a spectrum that reaches 251 and whose widest gap runs from 173 to 214. Half is carried by free paths of over 2.3 nm, in modes that hold 1.3% of the heat capacity. Half is carried by phonons that are faster than 1.3 km/s, and half by those that live longer than 1.7 ps. These medians follow whichever modes still carry the heat, so more scattering can raise them.", "By frequency, in steps of 10 cm⁻¹ from zero, the shares of the heat are 22, 22, 10, 9, 6, 6, 6, 8, 6 and 3%, with 4% above 100. By branch, counted from the lowest at each wavevector, the first 6 carry 23, 26, 5, 3, 4 and 7%, and the other 18 together 32%.", "These are the 8 modes with the largest shares of the heat on this mesh of 1,458 wavevectors, each with its number of equivalent wavevectors, its frequency, speed and lifetime, and their joint share: branch 1 at q = (1/9, 1/9, −1/9), ×4, 9 cm⁻¹, 1.6 km/s, 25 ps, 2.7%; branch 1 at q = (1/9, 1/9, 0), ×4, 9 cm⁻¹, 1.6 km/s, 23 ps, 2.5%; branch 2 at q = (1/9, 0, −1/9), ×2, 7 cm⁻¹, 1.3 km/s, 52 ps, 2.4%; branch 1 at q = (0, 1/9, 0), ×2, 5 cm⁻¹, 1.2 km/s, 82 ps, 2.4%; branch 1 at q = (1/9, 0, −1/9), ×2, 7 cm⁻¹, 1.3 km/s, 49 ps, 2.2%; branch 2 at q = (1/9, 0, 0), ×2, 7 cm⁻¹, 1.5 km/s, 36 ps, 2.1%; branch 2 at q = (1/9, 1/9, −1/9), ×4, 11 cm⁻¹, 1.6 km/s, 17 ps, 1.8%; branch 2 at q = (0, 1/9, 0), ×2, 7 cm⁻¹, 1.7 km/s, 27 ps, 1.7%. The modes nearest Γ also stand for the longer waves that the mesh misses, so their shares, and those of the lowest frequencies, depend on the mesh. The four-phonon rates are sampled at random, so the lifetime and share of a mode that is scattered mostly that way can be far off.", "It would be 51% higher without four-phonon scattering, the same with one isotope of each element, and the same by relaxation times, which treat every collision as resisting the flow. Tunnelling between modes gives 48% of it, or 0.16 W/(m K), which is left out of the shares of the heat above. Our own correction for the longest sound waves, which phono3py's mesh samples poorly, gives 6% of the conductivity. In grains of 100 nm, whose walls scatter every phonon, it is 0.32 W/(m K), or 94% as much. Of the heat in those grains, tunnelling aside, half is carried below 33 cm⁻¹ and nine tenths below 85, and the lowest three branches carry 48%. With the bulk crystal's tunnelling, the conductivity within such a grain is 0.34 W/(m K) along a, 0.34 along b and 0.29 along c. Tunnelling isn't calculated again for the mean values without four-phonon scattering, with one isotope of each element and in grains, but is held at 0.16 W/(m K).", "By the fitted force constants, the lowest optical mode at Γ is 23 cm⁻¹, moving the atoms mostly along b, with 40% of its kinetic energy on Ag, 36% on Te (24% on Te2 and 12% on Te1) and 21% on Cd; and the lowest mode of the waves that double the cell, at q = (0, 0, 1/2), is 12 cm⁻¹, with 65% of its kinetic energy on Ag and 32% on Te (19% on Te2 and 13% on Te1). Under 40 cm⁻¹ the fit can be off by tens of cm⁻¹, and can hide a weak instability.", "At 600 K its phonons are strongly damped. Heat then also shifts their frequencies, which is left out, and can change the value by a third or more.", "A separate calculation of its harmonic spectrum, by frozen waves, found no imaginary mode at its own wavevectors."]}, "run_times": {"this_property": ["Drawing of randomly displaced supercells: 1 s on 4 vCPUs (AMD EPYC).", "r²SCAN+rVV10 single point, 182 runs: from 18 s (32 atoms, 16 k-points) to 79 s (40 atoms, 24 k-points) on 16 vCPUs (AMD EPYC), summing to 1.9 h.", "phono3py and FourPhonon, phonon Boltzmann transport with three-phonon scattering and randomly sampled four-phonon processes, after a fit of force constants to given forces (8 atoms, 1,458 three-phonon q-points): 6.7 min on 16 vCPUs (AMD EPYC).", "Together these used 32 vCPU-hours."]}}